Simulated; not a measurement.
{"material": "amorphous Ta₃₈Al₃₁Hf₃₁ oxide", "nominal_atomic_percent": {"Al": 10.21, "Hf": 10.21, "O": 67.05, "Ta": 12.52}, "how_its_cells_were_made": "The learned potential PET-MAD-S 1.6 cooled 6 melts of about 97 atoms (starting temperature 3800 to 4400 K) at 84 to 97 K/ps, with its pressure corrected to DFT's, to 45% of their starting temperature, and then to 300 K in a few ps. VASP, in r²SCAN+rVV10 without spin, then relaxed each glass's atoms and volume at 0 K. Springs kept the hot anions from pairing. So fast a quench leaves more disorder than a real glass has, and the composition may really crystallise or unmix.", "cell": "Number 1 of 6. One cell's values scatter about the glass's.", "atoms_in_the_cell": {"Al": 10, "Hf": 10, "O": 65, "Ta": 12}, "structure": {"method": "A learned potential's quench, last relaxed in r²SCAN+rVV10 by our DFT code.", "cubic_cell_side_angstrom": 10.761, "positions_angstrom": {"Al": [[4.8, 1.47, 4.47], [7.15, 5.38, 7.14], [5.69, 7.49, 7.98], [7.35, 8.76, 0.55], [8.07, 2.56, 4.1], [7.68, 5.79, 10.08], [9.38, 9.53, 9.11], [0.28, 3.21, 4.42], [0.91, 3.49, 7.42], [2.74, 10.15, 6.06]], "Hf": [[6.16, 0.1, 9.29], [2.24, 6.79, 6.86], [10.24, 4.7, 2.02], [6.87, 1.83, 6.63], [3.34, 8.83, 9.18], [7.0, 10.72, 2.85], [1.96, 8.25, 3.87], [2.29, 4.03, 10.33], [8.92, 8.07, 3.27], [3.95, 10.45, 1.42]], "O": [[1.23, 1.84, 3.81], [5.74, 3.63, 1.75], [1.15, 4.31, 3.3], [3.79, 3.11, 9.47], [9.6, 3.31, 3.48], [10.31, 2.77, 8.28], [8.37, 9.42, 1.86], [7.36, 6.84, 3.24], [2.71, 10.31, 7.85], [3.11, 5.88, 10.19], [2.95, 8.39, 5.72], [7.81, 1.78, 2.41], [1.21, 6.75, 5.05], [5.1, 1.31, 8.05], [9.94, 6.18, 3.41], [5.44, 6.22, 1.27], [6.3, 1.33, 0.14], [6.85, 10.53, 6.99], [9.91, 7.95, 9.64], [0.25, 4.13, 5.89], [5.62, 5.56, 6.37], [6.87, 7.83, 6.73], [2.62, 6.92, 2.59], [6.97, 4.02, 4.11], [2.22, 2.32, 7.24], [8.21, 4.59, 1.67], [8.58, 2.25, 5.77], [2.99, 1.56, 1.51], [3.12, 4.46, 1.46], [0.29, 0.52, 1.57], [1.32, 4.73, 8.65], [0.79, 3.23, 0.99], [7.75, 1.47, 8.62], [9.13, 2.46, 10.75], [0.13, 8.81, 3.09], [0.34, 5.75, 0.35], [9.35, 7.91, 5.27], [0.1, 6.48, 7.25], [6.63, 1.26, 4.56], [3.94, 0.04, 10.05], [8.53, 5.54, 6.14], [1.67, 7.62, 8.79], [5.93, 9.61, 1.25], [7.2, 4.04, 10.14], [2.99, 5.04, 6.18], [10.39, 0.04, 9.72], [4.81, 5.52, 3.74], [1.26, 10.14, 5.06], [5.04, 0.53, 2.89], [9.21, 5.23, 9.2], [7.77, 7.11, 0.39], [2.6, 9.8, 2.7], [7.79, 9.7, 9.86], [6.71, 6.23, 8.66], [3.52, 8.4, 0.42], [1.68, 1.84, 9.82], [5.19, 2.8, 5.91], [3.83, 2.95, 3.88], [7.49, 9.36, 4.29], [9.34, 9.49, 7.38], [3.96, 7.31, 7.87], [7.31, 3.7, 7.58], [5.41, 8.95, 8.97], [9.45, 0.3, 3.95], [3.94, 0.39, 5.45]], "Ta": [[8.61, 3.13, 8.89], [6.5, 5.27, 2.78], [4.56, 4.5, 5.32], [3.28, 1.51, 8.57], [0.08, 1.47, 0.01], [3.65, 6.52, 1.08], [10.14, 6.12, 5.49], [0.38, 0.03, 3.47], [7.93, 9.21, 6.2], [2.49, 3.0, 2.55], [0.11, 6.43, 9.34], [7.1, 2.82, 0.91]]}}, "density": {"method": "The volume that VASP's r²SCAN+rVV10 gave after the learned potential's quench.", "known_error": "It was 4% from the measured density (root mean square) in 45 oxide glasses and dense films.", "g_per_cm3": 7.02}, "thermal_conductivity": {"method": "Calculated by the harmonic theory of Allen and Feldman, in r²SCAN+rVV10 without spin, by our plane-wave PAW DFT code. That relaxed the cell's atoms again at its volume, to 0.003 eV/Å, and found its force constants by perturbation theory, at 500 eV and Γ. They were interpolated to 4×4×4 wavevectors, with the long-ranged forces of the Born charges. A mode's diffusivity sums its couplings to the others by the heat flux, and we gave that sum's delta function a Gaussian's standard deviation of 1.2 meV, which is four spacings of the lower half of the modes. The modes have Bose–Einstein statistics, and the structure is frozen at every temperature. Anharmonicity, the long free paths of sound waves, any electrons' heat and a film's interfaces are left out.", "known_error": "It usually reads low, and it failed its check on films. For about 55 bulk oxide glasses at room temperature, it gave a median 0.8 of the measured value, and 0.65 to 1.1 for eight in ten. About a quarter of those were measured as diffusivities, which we multiplied by our own heat capacities. For 19 oxide and nitride films the median was 0.8 too, but that range was 0.5 to 1.6, and it predicted the changes between one laboratory's films no better than assuming none. In–Zn and In–Ga–Zn oxides read 0.45 to 0.75, and no oxide of Hf or Zr could be checked. Other temperatures are nearly unchecked, and the cold values can be much lower still, as Si₃N₄'s was at 100 K.", "at_300_k_w_per_m_k": 0.74, "along_x_y_and_z_at_300_k_w_per_m_k": [0.687, 0.783, 0.75], "by_temperature_w_per_m_k": {"100 K": 0.365, "150 K": 0.502, "200 K": 0.605, "250 K": 0.682, "300 K": 0.74, "400 K": 0.815, "500 K": 0.859, "600 K": 0.886}}, "dielectric_response": {"method": "Perturbation theory in r²SCAN+rVV10 by our DFT code, on a shifted 2×2×2 mesh, with the ions' part from the harmonic modes at Γ. One soft mode can dominate that part in a cell.", "known_error": "These weren't themselves checked against measurements. In 356 oxide cells both constants were a median 2% above those of a method in VASP, whose static constant erred by about 25% against measured oxides. That one was 1.6 to 1.8 times too high for five of nine films with much La or Zr, and only 0.4 to 0.6 of the four highest measured constants, those of Nb₂O₅, SrTa₂O₆, LaLuO₃ and a bismuth borate.", "electronic_dielectric_constant": 3.82, "static_dielectric_constant": 15.2, "mean_born_charges_e": {"Al": 3.07, "Hf": 4.98, "O": -2.29, "Ta": 5.7}}, "run_times": ["r²SCAN+rVV10 relaxation, perturbation theory with a field and Allen–Feldman sums in our DFT code (97 atoms): 607 s on 16 vCPUs (AMD EPYC)."]}